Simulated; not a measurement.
{"reaction": "[PtCl₂(OH)₄]²⁻ + Cl⁻ + H⁺ ⇌ [PtCl₃(OH)₃]²⁻ + H₂O", "what": "Exchange of hydroxide, oxide or water for Cl⁻, and a proton, to give Pt(IV) with 3 × chloride, at a net charge of −2", "ligand": {"name": "chloride", "as_a_neutral_molecule": "HCl", "SMILES_without_its_movable_protons,_and_with_its_donors_numbered": "[Cl-:1]"}, "about": "An equilibrium in water at 25 °C and infinite dilution, of the sort that decides what wet etches, cleans and polishes dissolve and keep in solution. A complex here has one central atom, and is given in its lowest form found, with whatever number of bound waters that has. Ions and ligands are crossed to fill series, so many of these species would really precipitate, polymerise or react further, or form too slowly to be seen, and none of that is considered.", "series": ["Exchange of hydroxide, oxide or water for Cl⁻, and a proton, to give M(IV) with 3 × chloride, at a net charge of −2", "Exchange of hydroxide, oxide or water for L, with a charge of −1, and a proton, to give Pt(IV) with 3 × L, at a net charge of −2", "Exchange of hydroxide, oxide or water for Cl⁻, and a proton, to give Pt(IV) with n × chloride, at a net charge of −2", "Exchange of hydroxide, oxide or water for Cl⁻, and a proton, to give Pt(IV) with 3 × chloride, at a net charge of q"], "method": {"solvent": "There are two models of the water, both inside a continuum. The fuller one gives each solute 12 explicit outer waters, beyond any that are bound to its centre. The other has no outer waters. The continuum has no hydrogen bonds, and hydrates small or highly charged ions too weakly, so without outer waters a reaction that neutralises charge is often too favourable by many powers of ten.", "structures": "The learned potential OrbMol-v2, with a cheap continuum and corrections from DFT, searched the number of bound waters, the donors, the protons' places, the shape and the conformation. The lowest forms were then relaxed in B3LYP-D4 by PySCF, in C-PCM water with SMD's radii, with def2-SVP on H to F, def2-TZVP on heavier atoms (less the main groups' f functions), and diffuse functions on N, chalcogens and halogens. They were ranked by their free energy in ωB97M-V, the main method, less 8 kJ/mol for each bound water, which is our estimate of its gain from outer waters. The lowest was given outer waters, as were any close second and any likely form with one or two more bound waters, which may last only among outer ones. The lowest of those was then taken, by that method and the potential's vibrations, or by DFT's own where those were in doubt. It's used in every method. The model with no outer waters uses the form from which that cluster was begun, which needn't be its own lowest. Except under its clusters, a species is described below as it is with no outer waters.", "outer_waters": "The learned potential searched about 250 arrangements of the outer waters on that form, and B3LYP-D4 relaxed the whole of the likeliest cluster in which the solute keeps its protons and ligands. Its vibrations are from one-sided differences of DFT's forces, less the potential's estimate of their anharmonic error. A solute X has the chemical potential of X(H₂O)₁₂, less that of (H₂O)₁₂ at a twelfth of the liquid's concentration. One minimum so stands for the liquid's many arrangements. Bound waters may come off as it relaxes, which leaves more than 12 outer ones, and those further ones are subtracted at water's own chemical potential. The solute's conformation isn't searched again among the waters, so it may keep an inner hydrogen bond that they would really open. A free ligand, or an ion with only water's ligands, usually has the mean of two or three independent searches. Any CCSD(T) value with outer waters is ωB97M-V's, plus what CCSD(T) changes in the reaction without them, in which each proton is for this counted as H₃O⁺ less H₂O. There is none if a species has another form among the waters.", "free_energies": "All methods share the terms for nuclear motion: a rigid rotor with B3LYP-D4's unscaled harmonic vibrations, from differences of its forces, with Grimme's free-rotor entropy for modes under about 100 cm⁻¹. Small imaginary wavenumbers, which waters' nearly free turns often give, count as real. The terms include the spin's multiplicity and the symmetry number, which for a complex and its clusters is that of its donors on the nearest ideal polyhedron, halved if it's chiral and its ligand isn't. A linear complex has the whole molecule's, if that is larger. Other forms, conformers and orbital degeneracy aren't counted. Solutes are at 1 mol/L, and water is the pure liquid.", "stand_ins": "So it searched again, with a closed-shell element standing in for the centre, for the forms and outer waters of [PtCl₂(OH)₄]²⁻, and for the forms and outer waters of [PtCl₃(OH)₃]²⁻. DFT relaxed both results with the real element, and the second was taken if it was clearly lower or a new form.", "energies": "Final energies are single points by PySCF, in the def2-TZVPD basis with density fitting, in SMD's continuum of water at 25 °C, with SMD18's radii for Br and I and at least 2 Å for each metal. Elements past Kr have def2's scalar-relativistic core potentials, and there is no other relativity, no spin–orbit coupling and no counterpoise correction. The second continuum is C-PCM, with 1.2 times the van der Waals radii (1.32 Å for H, and at least 2.4 Å for metals) and no surface tensions. The values in a vacuum are on the same structures. There most ions with two or more negative charges don't bind their last electrons, which only the basis holds in. CCSD(T) is a composite estimate of its basis limit in a vacuum, with ωB97M-V's solvation energy added: Hartree–Fock in quadruple zeta, MP2's correlation extrapolated from triple and quadruple zeta (both by PySCF), and Psi4's DLPNO-CCSD(T) less its local MP2 in triple zeta, with its normal cut-offs, but for a tight one on pairs and looser ones on triples. The bases are jun-cc-pV(n+d)Z for H, B to F and Al to Cl, cc-pwCVnZ for the d block, and aug-cc-pwCVnZ less its highest diffuse shell for the heavier p block, with core potentials from Cu on. The d block's outer cores and the heavier p block's d shells are correlated, and other cores are frozen. On 14 small reactions of ours, the local approximation was 0.014 eV (0.6% of their mean size) from canonical CCSD(T) on average, and at most 0.04 eV (3%), and bound every complex a little too weakly.", "water": "With outer waters, a water molecule's chemical potential is the step from (H₂O)₁₂ to (H₂O)₁₃, by the means of about 16 searches of each. Without them, it's that of one molecule in the continuum, at 55.34 mol/L.", "protons": "With outer waters, the proton's chemical potential is calculated, as the step from (H₂O)₁₂ to H⁺(H₂O)₁₂. Without them it isn't calculated: its hydration free energy is −1112.5 kJ/mol, which Tissandier and colleagues derived from measurements (as given by Kelly, Cramer and Truhlar, J. Phys. Chem. B 111, 408).", "properties": "Charges, spins and Wiberg's bond orders are of ωB97M-V's orbitals in SMD, in intrinsic atomic orbitals that are built on the free atoms' Hartree–Fock orbitals. The frontier levels are that calculation's too, where the lowest empty one is often a diffuse state, and the dipole is about the centre of mass.", "tests": "Of 464 species that were searched again with twice the starts, 13 came out over 14 kJ/mol lower with outer waters, which is 2.5 powers of ten in a constant, and 13 as much higher. The largest fall was 25 kJ/mol. Of 925 searches of outer waters on ions that had several, 1 ended over 25 kJ/mol above their middle one, or the lower of two. Such a stray is left out, but wouldn't be noticed in a complex with a ligand, which nearly always has only one. In 189 reactions with no outer waters, ωB97M-V/def2-QZVPPD was 2.9 kJ/mol from the main method on average (4.2% of their free energies' mean size). In 189 reactions with no outer waters, ωB97M-V by Psi4 was 0.9 kJ/mol from the main method on average (1.3% of their free energies' mean size).", "runs": "The runs below include those on rival forms, whose warnings needn't apply to the forms that are used."}, "results": [{"model": "with 12 outer waters", "equation": "[PtCl₂(OH)₄]²⁻ + Cl⁻ + H⁺ ⇌ [PtCl₃(OH)₃]²⁻ + H₂O", "known_error": "We found too few measured constants of this sort to check it. As a rough guide, this is the check of our binding constants. Against 553 binding constants that were measured, or follow from measured constants, ωB97M-V's values with 12 outer waters were 2.5 powers of ten off on average (50% of their mean size), with a mean error of +1.8.", "scatter": "Independent searches of one solute's outer waters scatter by about 6 kJ/mol, which here is a standard deviation of about 1.5 in the value.", "log₁₀ K of exchange": {"ωB97M-V": 5.7, "PBE0-D3(BJ)": 5.4, "r²SCAN-D4": 4.1, "CCSD(T)": 7.5}, "agreement": "The 4 methods agree in sign, and span 3.4, or 60% of ωB97M-V's value. They share the structures and the model of the water, whose errors aren't in that spread."}, {"model": "with no outer waters", "equation": "[PtCl₂(OH)₄]²⁻ + Cl⁻ + H⁺ ⇌ [PtCl₃(OH)₃]²⁻ + H₂O", "known_error": "We found too few measured constants of this sort to check it. As a rough guide, this is the check of our binding constants. Against 553 binding constants that were measured, or follow from measured constants, ωB97M-V's values with no outer waters were 9.3 powers of ten off on average (185% of their mean size), with a mean error of +9.3.", "log₁₀ K of exchange": {"ωB97M-V": 12.5, "PBE0-D3(BJ)": 15.9, "r²SCAN-D4": 14.4, "LC-ωPBE-D3(BJ)": 15.4, "CCSD(T)": 16.0}, "agreement": "The 5 methods agree in sign, and span 3.5, or 28% of ωB97M-V's value. They share the structures and the model of the water, whose errors aren't in that spread.", "in_another_continuum": {"ωB97M-V in C-PCM": 11.0}}], "free_energy's_parts_kJ_per_mol": {"ωB97M-V energy in a vacuum": -1517.0, "ωB97M-V SMD solvation": 286.3, "the protons' cited hydration": 1112.5, "B3LYP-D4 nuclear motion, with spin and symmetry": 47.0, "total with no outer waters": -71.2, "ωB97M-V change to the model with outer waters": 38.8, "total with 12 outer waters": -32.3}, "species": [{"species": "[PtCl₂(OH)₄]²⁻", "spin": "singlet", "spins_tried": ["singlet"], "coordination_number": 6, "shape": "octahedral", "opposite_each_other": ["Cl and OH", "Cl and OH", "OH and OH"], "bonds_to_the_centre": [{"donor": "Cl", "B3LYP-D4_lengths_Å": [2.385, 2.387], "ωB97M-V_bond_orders": [0.44, 0.44]}, {"donor": "OH", "B3LYP-D4_lengths_Å": [2.011, 2.011, 2.028, 2.033], "ωB97M-V_bond_orders": [0.48, 0.49, 0.45, 0.45]}], "ωB97M-V_charges_e": {"Pt": 1.56, "Cl, on average": -0.61, "OH, on average": -0.59}, "most_positive_proton": {"on": "O", "ωB97M-V_charge_e": 0.374, "B3LYP-D4_bond_length_Å": 0.971}, "ωB97M-V_levels_eV": {"highest filled": -9.216, "lowest empty": 0.305}, "ωB97M-V_dipole_D": 2.41, "ωB97M-V_SMD_solvation_energy_kJ_per_mol": -829.4, "CCSD_T1_diagnostic": 0.0183, "B3LYP-D4_zero_point_energy_kJ_per_mol": 144.5, "symmetry_number": 2, "searched": {"relaxations by the learned potential": 528, "constitutions ranked by DFT": 12, "forms that DFT began to relax": 13}, "its_clusters_with_outer_waters": [{"hydrogen_bonds_given_to_the_outer_waters": 4, "hydrogen_bonds_taken_from_them": 8, "ωB97M-V_charge_on_them_e": -0.56, "B3LYP-D4_bonds_to_the_centre_Å": {"Cl": [2.37, 2.377], "OH": [2.014, 2.022, 2.028, 2.029]}, "ωB97M-V_chemical_potential_less_that_with_no_outer_waters_kJ_per_mol": -23.6}]}, {"species": "Cl⁻", "spin": "singlet", "ωB97M-V_most_negative_donor's_charge_e": -1.0, "ωB97M-V_levels_eV": {"highest filled": -8.9, "lowest empty": 2.17}, "ωB97M-V_dipole_D": 0.0, "ωB97M-V_SMD_solvation_energy_kJ_per_mol": -269.7, "CCSD_T1_diagnostic": 0.0066, "B3LYP-D4_zero_point_energy_kJ_per_mol": 0.0, "symmetry_number": 1, "its_clusters_with_outer_waters": [{"hydrogen_bonds_given_to_the_outer_waters": 0, "hydrogen_bonds_taken_from_them": 4, "ωB97M-V_charge_on_them_e": -0.25, "ωB97M-V_chemical_potential_less_that_with_no_outer_waters_kJ_per_mol": -32.2}, {"hydrogen_bonds_given_to_the_outer_waters": 0, "hydrogen_bonds_taken_from_them": 4, "ωB97M-V_charge_on_them_e": -0.27, "ωB97M-V_chemical_potential_less_that_with_no_outer_waters_kJ_per_mol": -30.5}, {"hydrogen_bonds_given_to_the_outer_waters": 0, "hydrogen_bonds_taken_from_them": 4, "ωB97M-V_charge_on_them_e": -0.26, "ωB97M-V_chemical_potential_less_that_with_no_outer_waters_kJ_per_mol": -31.9}]}, {"species": "[PtCl₃(OH)₃]²⁻", "spin": "singlet", "spins_tried": ["singlet"], "coordination_number": 6, "shape": "octahedral", "opposite_each_other": ["Cl and OH", "Cl and OH", "Cl and OH"], "bonds_to_the_centre": [{"donor": "Cl", "B3LYP-D4_lengths_Å": [2.385, 2.385, 2.387], "ωB97M-V_bond_orders": [0.44, 0.45, 0.44]}, {"donor": "OH", "B3LYP-D4_lengths_Å": [2.013, 2.015, 2.017], "ωB97M-V_bond_orders": [0.48, 0.49, 0.48]}], "ωB97M-V_charges_e": {"Pt": 1.47, "Cl, on average": -0.6, "OH, on average": -0.56}, "most_positive_proton": {"on": "O", "ωB97M-V_charge_e": 0.373, "B3LYP-D4_bond_length_Å": 0.971}, "ωB97M-V_levels_eV": {"highest filled": -9.406, "lowest empty": 0.199}, "ωB97M-V_dipole_D": 3.44, "ωB97M-V_SMD_solvation_energy_kJ_per_mol": -782.0, "CCSD_T1_diagnostic": 0.0177, "B3LYP-D4_zero_point_energy_kJ_per_mol": 114.1, "symmetry_number": 3, "searched": {"relaxations by the learned potential": 704, "constitutions ranked by DFT": 14, "forms that DFT began to relax": 20}, "B3LYP-D4_harmonic_wavenumbers_cm⁻¹": "126 129 144 172 191 199 214 220 230 242 256 289 291 298 310 528 533 535 965 978 982 3744 3746 3758", "B3LYP-D4_atoms_Å": "Pt 0.000 0.000 0.000; Cl 2.037 0.725 1.008; Cl 1.150 -0.755 -1.951; Cl -0.398 2.127 -1.002; O -0.993 0.532 1.669; O -1.770 -0.637 -0.727; O 0.202 -1.827 0.827; H -2.052 0.059 -1.342; H -0.179 -1.698 1.711; H -1.921 0.390 1.421", "its_clusters_with_outer_waters": [{"hydrogen_bonds_given_to_the_outer_waters": 2, "hydrogen_bonds_taken_from_them": 7, "ωB97M-V_charge_on_them_e": -0.5, "B3LYP-D4_bonds_to_the_centre_Å": {"Cl": [2.357, 2.365, 2.374], "OH": [2.018, 2.024, 2.033]}, "ωB97M-V_chemical_potential_less_that_with_no_outer_waters_kJ_per_mol": -18.3}], "the_first_cluster's_B3LYP-D4_atoms_Å": "Pt 0.000 0.000 0.000; Cl 1.354 0.545 1.861; Cl 1.925 -0.313 -1.354; Cl -0.177 2.244 -0.699; O -1.654 0.306 1.116; O -1.189 -0.605 -1.522; O 0.048 -1.945 0.588; H -1.660 0.167 -1.898; H 0.811 -2.031 1.183; H -1.911 -0.556 1.492; O -2.337 -2.559 1.662; H -1.398 -2.438 1.360; H -2.833 -2.430 0.821; O -2.733 -5.278 1.564; H -2.554 -4.316 1.715; H -1.987 -5.741 1.975; O -1.803 2.331 2.943; H -1.655 1.584 2.311; H -2.643 2.731 2.632; O -0.326 -2.207 -3.464; H -0.617 -1.543 -2.774; H -1.145 -2.491 -3.896; O -3.838 1.321 -0.035; H -3.001 0.938 0.356; H -4.487 0.579 0.013; O -3.063 1.260 -2.662; H -3.669 0.647 -3.105; H -3.411 1.333 -1.738; O -3.267 -2.244 -0.969; H -2.991 -3.174 -1.148; H -2.482 -1.665 -1.167; O -5.453 -0.937 -0.037; H -5.630 -1.251 0.863; H -4.707 -1.500 -0.363; O 0.204 -3.867 -1.307; H 0.125 -3.161 -0.611; H 0.070 -3.372 -2.149; O -4.230 3.315 1.787; H -5.004 3.102 2.329; H -4.185 2.593 1.109; O -2.376 -4.871 -1.198; H -2.511 -5.123 -0.257; H -1.427 -4.603 -1.241; O 2.963 -3.412 -0.992; H 2.825 -2.446 -1.009; H 2.050 -3.750 -1.128"}], "run_times": ["a search by a learned potential (OrbMol-v2, with a cheap continuum), with single points by B3LYP-D4 in C-PCM water in PySCF, 3 runs (3 to 13 atoms): 18 to 67 s each on 8 vCPUs (AMD EPYC, Intel Xeon).", "relaxation of the likeliest forms by B3LYP-D4 in C-PCM water, in PySCF, 6 runs (10 to 13 atoms): 48 to 823 s each on 8 vCPUs (AMD EPYC, Intel Xeon).", "a search by a learned potential (OrbMol-v2, with a cheap continuum), with single points and forces by B3LYP-D4 in C-PCM water in PySCF, 2 runs (13 to 14 atoms): 122 to 138 s each on 8 vCPUs (AMD EPYC, Intel Xeon).", "a search by a learned potential (OrbMol-v2, with a cheap continuum and a closed-shell stand-in for the centre), with single points and forces by B3LYP-D4 in C-PCM water in PySCF, 4 runs (10 to 13 atoms): 116 to 275 s each on 8 vCPUs (AMD EPYC, Intel Xeon).", "relaxation of the likeliest forms by B3LYP-D4 in C-PCM water, in PySCF (3 atoms): 17 s on 4 vCPUs (AMD EPYC).", "vibrations by B3LYP-D4 in C-PCM water, in PySCF (3 atoms): 5 s on 4 vCPUs (AMD EPYC).", "def2-TZVPD single points in PySCF, in four functionals in SMD water, and in ωB97M-V also in C-PCM and a vacuum, 10 runs (1 to 11 atoms): 9 to 321 s each on 4 vCPUs (AMD EPYC).", "vibrations by B3LYP-D4 in C-PCM water, in PySCF, 2 runs (10 to 11 atoms): 93 to 155 s each on 16 vCPUs (AMD EPYC).", "a search of outer waters by a learned potential (OrbMol-v2, with a cheap continuum), 5 runs (37 to 47 atoms): 419 to 970 s each on 32 vCPUs (AMD EPYC).", "relaxation with outer waters by B3LYP-D4 in C-PCM water, in PySCF, 7 runs (37 to 47 atoms): 310 to 1,080 s each on 16 vCPUs (AMD EPYC, Intel Xeon).", "a search of outer waters by a learned potential (OrbMol-v2, with a cheap continuum), with a closed-shell stand-in for the centre, 2 runs (46 to 47 atoms): 838 to 1,080 s each on 32 vCPUs (AMD EPYC).", "vibrations with outer waters by B3LYP-D4 in C-PCM water, in PySCF, 7 runs (37 to 47 atoms): 642 to 1,635 s each on 32 vCPUs (AMD EPYC).", "def2-TZVPD single points in PySCF, in three functionals in SMD water, 2 runs (46 to 47 atoms): 1,322 to 1,537 s each on 16 vCPUs (AMD EPYC).", "single point by B3LYP-D4 in C-PCM water, in PySCF (1 atoms): 11 s on 4 vCPUs (AMD EPYC).", "def2-TZVPD single points in PySCF, in three functionals in SMD water, 3 runs (37 atoms): 535 to 639 s each on 8 vCPUs (AMD EPYC, Intel Xeon)."]}